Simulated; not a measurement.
{"formula": "C7H12O10SZn", "space_group": "Cc", "property": "refractive index and optical absorption", "method": {"name": "r²SCAN+rVV10 by independent particles, moved to HSE06's gap, without excitons, local fields, phonons or spin–orbit coupling", "program": "dft", "known_error": "In our tests on 54 crystals with direct gaps over 1.2 eV, it missed the refractive index measured below the gap by 3% on average, while Abbe numbers were about a quarter too high, and absorption near the edge was often only half the measured."}, "notes": ["Local fields would lower the index and the absorption most for light polarised perpendicular to its chains.", "The remaining notes are on the crystal's structure and ground state.", "The gap in r²SCAN+rVV10 is typically 20 to 30% too narrow, by our tests."], "values": {"refractive_index_at_long_wavelengths": 1.69, "electronic_permittivity": 2.84, "refractive_index_at_589_nm": 1.72, "refractive_index_at_589_nm_by_polarisation": {"at 20° from c": 1.55, "along b": 1.8, "at 25° from a": 1.81}, "birefringence_at_long_wavelengths": 0.227, "birefringence_at_589_nm": 0.261, "abbe_number": 24, "onset_of_direct_absorption_at_1_per_μm_eV": 4.29, "onset_above_band_gap_eV": 0.0, "onset_of_direct_absorption_at_10_per_μm_eV": 4.32, "direct_absorption_at_589_nm_per_μm": 0, "efficiency_of_an_ideal_solar_cell_0.5_μm_thick_by_direct_absorption_percent": 0.0}, "structure": {"cell": {"a": 10.362, "b": 16.147, "c": 6.982, "beta": 94.62}, "sites": [["Zn", "4a", -0.0032, 0.1059, -0.0024], ["H", "4a", 0.0701, 0.392, 0.0202], ["H", "4a", 0.1013, 0.2476, 0.1181], ["H", "4a", 0.1018, 0.2501, 0.8906], ["H", "4a", 0.1604, 0.4686, 0.5793], ["H", "4a", 0.2544, 0.1365, 0.3063], ["H", "4a", 0.2805, 0.3306, 0.3217], ["H", "4a", 0.2949, 0.1383, 0.8708], ["H", "4a", 0.2904, 0.3446, 0.7], ["H", "4a", 0.3916, 0.4561, 0.8938], ["H", "4a", 0.3964, 0.3103, 0.2004], ["H", "4a", 0.4164, 0.3214, 0.8214], ["H", "4a", 0.4571, 0.4608, 0.1028], ["C", "4a", 0.0113, 0.4462, 0.9866], ["C", "4a", 0.0609, 0.4756, 0.5201], ["C", "4a", 0.1706, 0.0022, 0.2787], ["C", "4a", 0.3049, 0.0059, 0.8651], ["C", "4a", 0.3562, 0.0848, 0.9015], ["C", "4a", 0.3839, 0.0644, 0.4063], ["C", "4a", 0.4829, 0.0938, 0.976], ["O", "4a", 0.0975, 0.0607, 0.7649], ["O", "4a", 0.102, 0.2137, 0.0023], ["O", "4a", 0.1293, 0.2927, 0.3434], ["O", "4a", 0.133, 0.309, 0.6883], ["O", "4a", 0.1346, 0.0737, 0.2183], ["O", "4a", 0.3421, 0.1416, 0.3735], ["O", "4a", 0.3642, 0.3516, 0.2872], ["O", "4a", 0.3805, 0.3626, 0.7281], ["O", "4a", 0.4034, 0.4924, 0.006], ["O", "4a", 0.4448, 0.2523, 0.0081], ["S", "4a", 0.051, 0.3075, 0.5068]], "relaxed_in": "r²SCAN+rVV10", "starting_structure": "a measured one from the Crystallography Open Database"}, "ground_state": {"method": "r²SCAN+rVV10", "program": "dft", "energy_above_hull_meV_per_atom": 108, "magnetic_order": "none"}, "notes_on_the_results": {"notes": ["Every transition is moved up by 0.80 eV, which makes the least direct gap 4.29 eV, as in HSE06. That is also its band gap.", "The transition across r²SCAN+rVV10's least direct gap, at Γ, is weak: its Kane energy 2|p|²/m is 0.27 eV, as a mean over polarisations. The first transition at that point whose mean Kane energy is 1 eV or more lies 1.08 eV higher. But absorption is strong just above that gap, so the transition across the least direct gap doesn't describe the edge.", "The polarisations' onsets lie close together: their spread, from where one reaches 1 per μm to where all do, is 0.05 eV.", "Up to 11 eV, the mean ε₂, smoothed by 0.1 eV, has peaks of 2.1 at 4.6 eV, 6.4 at 5.4 eV, 1.3 at 6.2 eV and 0.83 at 7.6 eV.", "The onsets share the error of HSE06's gap. In our tests on crystals other than halides to which it gave 4 to 6 eV, HSE06 missed 14 measured band gaps by 0.4 eV on average, nearly always too narrow, and 28 edges of absorption by as much, either way."]}, "run_times": {"this_property": ["HSE06 single point with band energies (62 atoms, 12 k-points, bands at 4 k-points): 55 s on 16 vCPUs (AMD EPYC).", "r²SCAN+rVV10 single point with independent-particle optics (62 atoms, 36 k-points, 263 bands, k·p interpolation between the k-points): 73 s on 16 vCPUs (AMD EPYC).", "r²SCAN+rVV10 single point with independent-particle optics (62 atoms, 36 k-points, 1 k-point for the optics, 86 empty bands): 47 s on 16 vCPUs (AMD EPYC).", "Together these used 47 vCPU-minutes."]}}